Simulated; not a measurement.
{"formula": "TaB", "space_group": "Cmcm", "property": "dilute substitutional solute", "of": {"solute": "Cu"}, "method": {"name": "r²SCAN supercell, relaxed in a fixed cell and corrected for its strain", "program": "dft", "known_error": "In pure non-magnetic metals, plain r²SCAN missed 22 measured heats of solution by 0.13 eV on average and up to 0.5, 32 changes of volume by 0.6 Å³ and up to 3.8, with transition metals' the worst, and 18 bindings with a vacancy by 0.07 eV and up to 0.2, and all three heats at saturation were 0.3 to 0.7 eV too high; no compound was checked."}, "notes": ["One atom of Cu took the place of one of B or Ta in a supercell of 68 atoms that repeats every 9.3 Å, and the atoms were relaxed in the fixed cell. Each of two unlike sites was calculated.", "The values leave out spin–orbit coupling."], "structure": {"cell": {"a": 3.279, "b": 8.683, "c": 3.155}, "sites": [["Ta", "4c", 0, 0.1455, 0.25], ["B", "4c", 0, 0.44, 0.25]], "relaxed_in": "r²SCAN", "starting_structure": "a measured one from the Crystallography Open Database"}, "values": {"replaces": "B", "heat_of_solution_from_its_element_eV": 0.98, "chemical_potential_of_the_replaced_atom_for_that_heat_from_its_element_eV": -1.6, "heat_of_solution_at_saturation_eV": 0.98, "change_of_volume_Å3_per_solute_atom": 7.5}, "ground_state": {"method": "r²SCAN", "program": "dft", "energy_above_hull_meV_per_atom": 0, "magnetic_order": "none"}, "notes_on_the_results": {"notes": ["Its heat of solution on B is 0.98 eV, counted from fcc Cu (space group Fm-3m). That is for the growth of the host that favours the solute most, with a chemical potential, counted from the element at 0 K, of −1.60 eV for B, in equilibrium with solid Ta₃B₂ from the Materials Project. The heat would be 2.24 eV on Ta, in the growth that favours each. So those differences needn't be site preferences. The Cu prefers the site of B to that of Ta by 2.37 eV where the host is grown poorest in B, and the site of B to that of Ta by 0.15 eV where it is poorest in Ta. None of the compounds of Cu that were calculated would form first in that growth, so the heat at saturation is the same. The higher the heat at saturation, the less dissolves.", "With the Cu on B, relaxing moves the nearest atoms: 2 B by 0.10 Å outwards. The Cu ends 0.06 Å off the site, and as nearest neighbours has 2 B at 2.02 Å. By the cell's stress and the host's bulk modulus, each atom of Cu would swell the crystal by 7.5 Å³, or 67% of a mean atom's volume. For the fixed cell's strain, 0.05 eV has been taken off its energy there. For a large misfit, larger cells changed the heats by up to 0.2 eV in our three tests, and may change them by more. The Cu has next to no moment.", "On Ta the Cu would change the volume by −2.6 Å³, and has 7 B at 2.36 to 2.71 Å.", "No site between the atoms was calculated. Each cell was relaxed again after the Cu had been pushed 0.3 Å off its place, so that no symmetry could hold it. That gained no more than 0.02 eV. A lower form may still have been missed. Zero-point motion and the entropy of vibrations are left out."]}, "run_times": {"this_property": ["Choice of a supercell: 2 s on 16 vCPUs (Intel Xeon).", "r²SCAN single point (4 atoms, 3,570 k-points): 32 s on 4 vCPUs (AMD EPYC).", "r²SCAN single point, 6 runs: from 15 s (4 atoms, 3,570 k-points) to 5.2 min (68 atoms, 210 k-points) on 16 vCPUs (AMD EPYC), summing to 14 min.", "r²SCAN relaxation in a fixed cell, 6 runs (68 atoms, 3×3×3 k-mesh): from 43 s (4 steps) to 85 s (6 steps) on 16 vCPUs (AMD EPYC), summing to 6.5 min.", "Together these used 5.5 vCPU-hours.", "Its runs, timed or not, include those on the perfect crystal, but not any shared ones behind its elements' energies and its competing phases."]}}